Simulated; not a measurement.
{"guest": "F", "face": "NiAl(100)", "about": "F on the face and between the atoms under it. That bears on whether it gathers at the face of a growing film of NiAl, or is buried in it. The face was cut from the crystal with a = 2.88 Å, with Al outermost.", "coverage": "1 F atom in the cell, or 1.5 on each nm²", "method": "Plane-wave PAW DFT in VASP 6.6.1, with its usual datasets at 450 eV. rev-vdW-DF2 made the structures, from the proposals of the learned potential PET-MAD. RPBE, BEEF-vdW and r²SCAN+rVV10 are single points on those, with all lengths scaled to each one's own lattice. The face is an ideal one, in a small cell with no other defect, and energies are electronic unless they say otherwise. The slab is Al40Ni32, 11.5 Å thick with its lowest 24 atoms held, in a cell of 0.66 nm² by 25 Å. Its k-mesh is 3×3 for structures and 4×4 shifted for energies, which are extrapolated from a Gaussian smearing of 0.2 eV, and have a dipole correction. The slab's runs have no spin, and each state was tested for a magnet from one start in rev-vdW-DF2. Against rev-vdW-DF2's, lengths are +1.3% in RPBE, +0.7% in BEEF-vdW, -0.7% in r²SCAN+rVV10. A depth is measured from the surface that a ball of radius 4 Å traces as it rolls over the film's nuclei. An atom is on the face where that is negative, shallow down to 2.15 Å, and deep from there to 4.3 Å.", "search": "PET-MAD relaxed 63 starts of the atom, on the face and under it, and found 7 minima that leave the other atoms on their sites. DFT relaxed the lowest few of each zone, and also started in up to three shallow holes where PET-MAD has no minimum. A zone's state is the lowest that ended there. Any structure in which whole planes of the film had slid was set aside, even if lower, since these values are for the unfaulted film. PET-MAD then tried 25 bands between near minima, and 48 pushes of the atom. A top is the highest saddle that DFT converged on the lowest route that was found between two states, and was followed down on both sides. A route may begin at any site on the face whose depth is less than −0.8 Å, since moves along the face are taken to be easier. A lower state or route may exist, and a hop this near the face needn't have the bulk's barrier. Last, as a test, each buried state with a film atom over 0.6 Å off its clean site was shaken at random, by about 0.08 Å an atom, and relaxed again. One such shake can miss an unstable state.", "known_errors": ["Our check against measurements, mostly quoted ones, had only lone atoms in pure metals, with no halogen and only two on a lattice site. It added the interstitials' zero-point energies. For the deepest H's energy against the enthalpy of solution in the bulk, in 14 cases (H), rev-vdW-DF2 was off by a mean 0.11 eV (24% of their mean size), and by 21% in the changes between them, which met our mark. The first figure is 42% in RPBE, 52% in BEEF-vdW and 23% in r²SCAN+rVV10. For the face's state against the deepest, beside the enthalpy of segregation, in 15 cases (C, S, Si and H), rev-vdW-DF2 was off by a mean 0.29 eV (23% of their mean size), and by 56% in the changes between them, which missed our mark. The first figure is 25% in RPBE, 25% in BEEF-vdW and 30% in r²SCAN+rVV10. Those on a lattice site were off by 0.70 eV (50%) and 0.75 eV (79%), against measurements that we had marked beforehand as weak.", "For the barriers against measured ones, most of which are of diffusion in the bulk and were set beside the inner hop's, in 15 cases (C, H, N and O), rev-vdW-DF2 was off by a mean 0.24 eV (18% of their mean size), and by 34% in the changes between them, which missed our mark. The first figure is 17% in RPBE, 19% in BEEF-vdW and 19% in r²SCAN+rVV10.", "In random samples, the differences between a case's states and tops moved by a mean 0.01 eV (1% of their mean size) and at most 0.10 eV, in 174 cases, with two more k-points each way in rev-vdW-DF2. Lone atoms' formation energies then moved by a mean 0.01 eV (1% of their mean size) and at most 0.14 eV, in 171 cases. The Bader charges' grid wasn't tested.", "Our DFT code, a second code with its own datasets, differed on the energies between states and tops by a mean 0.02 eV (1% of their mean size) and at most 0.14 eV, in 122 cases, and in r²SCAN+rVV10 by a mean 0.02 eV (1% of their mean size) and at most 0.15 eV, in 122 cases. It didn't repeat the formation energies.", "On lattice sites, a larger slab moved those differences in rev-vdW-DF2 by a mean 0.11 eV (13% of their mean size) and at most 0.53 eV, in 18 cases, and the formation energies by a mean 0.09 eV (5% of their mean size) and at most 0.59 eV, in 20 cases.", "Between the atoms, a larger slab moved those differences in rev-vdW-DF2 by a mean 0.08 eV (4% of their mean size) and at most 0.37 eV, in 9 cases, and the formation energies by a mean 0.05 eV (4% of their mean size) and at most 0.20 eV, in 9 cases.", "With three times the starts, on the same potential, 1 of 119 states and 1 of 15 tops were new or over 0.05 eV lower."], "states": {"on the face": {"formation_energy_eV": {"from": "HF less ½ H2, in the gas", "rev-vdW-DF2": -2.23, "RPBE": -2.04, "BEEF-vdW": -2.29, "r²SCAN+rVV10": -2.39, "range": "0.35 eV, 16% of their mean size", "signs": "agree"}, "in_rev-vdW-DF2": {"depth_Å": -1.7, "height_over_the_clean_face's_outermost_atoms_Å": 1.88, "nearest_neighbours_Å": {"Al": [1.7]}, "bader_charge_e": -0.89, "largest_move_of_a_film_atom_Å": 0.18, "strain_energy_of_the_film_without_its_guests_on_the_structures_mesh_eV": 0.1, "wavenumbers_cm-1": "55i 23 559", "it_and_its_neighbours_Å": "F 0.00 0.00 1.88; Al 0.00 0.00 0.18"}}, "shallow": {"formation_energy_eV": {"from": "HF less ½ H2, in the gas", "rev-vdW-DF2": 1.66, "RPBE": 2.09, "BEEF-vdW": 1.83, "r²SCAN+rVV10": 2.01, "range": "0.43 eV, 23% of their mean size", "signs": "agree"}, "energy_over_that_on_the_face_eV": {"rev-vdW-DF2": 3.89, "RPBE": 4.14, "BEEF-vdW": 4.12, "r²SCAN+rVV10": 4.41, "range": "0.52 eV, 13% of their mean size", "signs": "agree"}, "in_rev-vdW-DF2": {"depth_Å": 1.65, "height_over_the_clean_face's_outermost_atoms_Å": -2.03, "nearest_neighbours_Å": {"Al": [1.87, 1.9], "Ni": [2.16]}, "bader_charge_e": -1.03, "largest_move_of_a_film_atom_Å": 1.18, "strain_energy_of_the_film_without_its_guests_on_the_structures_mesh_eV": 1.36, "wavenumbers_cm-1": "173 269 340", "it_and_its_neighbours_Å": "F 0.00 0.00 -2.03; Al 0.61 -1.50 -2.97; Al -1.57 0.67 -2.86; Ni 0.53 1.32 -0.40"}}, "deep": {"formation_energy_eV": {"from": "HF less ½ H2, in the gas", "rev-vdW-DF2": 2.57, "RPBE": 3.0, "BEEF-vdW": 2.74, "r²SCAN+rVV10": 2.88, "range": "0.43 eV, 15% of their mean size", "signs": "agree"}, "energy_over_that_on_the_face_eV": {"rev-vdW-DF2": 4.8, "RPBE": 5.04, "BEEF-vdW": 5.03, "r²SCAN+rVV10": 5.28, "range": "0.48 eV, 10% of their mean size", "signs": "agree"}, "in_rev-vdW-DF2": {"depth_Å": 4.01, "height_over_the_clean_face's_outermost_atoms_Å": -4.15, "nearest_neighbours_Å": {"Al": [1.84, 1.84], "Ni": [2.08, 2.08]}, "bader_charge_e": -1.0, "largest_move_of_a_film_atom_Å": 0.43, "strain_energy_of_the_film_without_its_guests_on_the_structures_mesh_eV": 1.78, "wavenumbers_cm-1": "268 291 413", "it_and_its_neighbours_Å": "F 0.00 0.00 -4.15; Al 0.50 -0.50 -5.86; Al 0.61 -0.59 -2.52; Ni 0.47 2.03 -4.21; Ni -2.03 -0.47 -4.21"}}}, "barriers": {"rates": "By transition-state theory for one atom, at kT/h over the highest in free energy of the top and the two states, with no tunnelling or count of equivalent paths. Only that atom vibrates, harmonically and as in rev-vdW-DF2, with modes under 50 cm⁻¹ raised to that. At a top it has the two modes across its own motion.", "°C": [200, 300, 400], "from the face to the shallow state": {"route": "PET-MAD's route has 1 saddle.", "inward": {"barrier_eV": {"rev-vdW-DF2": 4.44, "RPBE": 4.7, "BEEF-vdW": 4.66, "r²SCAN+rVV10": 5.04, "range": "0.60 eV, 13% of their mean size"}, "rev-vdW-DF2_zero_point_change_to_the_top_eV": -0.01, "rev-vdW-DF2_prefactor_at_300_°C_per_s": "6.1e+11", "log10_rate_constant_per_s": {"rev-vdW-DF2": [-35.4, -27.2, -21.4], "RPBE": [-38.2, -29.5, -23.3], "BEEF-vdW": [-37.8, -29.1, -23.0], "r²SCAN+rVV10": [-41.8, -32.4, -25.8], "range": [6.4, 5.2, 4.4]}}, "outward": {"barrier_eV": {"rev-vdW-DF2": 0.55, "RPBE": 0.57, "BEEF-vdW": 0.54, "r²SCAN+rVV10": 0.63, "range": "0.09 eV, 16% of their mean size"}, "rev-vdW-DF2_zero_point_change_to_the_top_eV": -0.02, "rev-vdW-DF2_prefactor_at_300_°C_per_s": "5.7e+12", "log10_rate_constant_per_s": {"rev-vdW-DF2": [7.0, 8.1, 8.8], "RPBE": [6.9, 7.9, 8.7], "BEEF-vdW": [7.2, 8.2, 8.9], "r²SCAN+rVV10": [6.2, 7.4, 8.2], "range": [1.0, 0.8, 0.7]}}, "top_in_rev-vdW-DF2": {"depth_Å": 0.87, "height_over_the_clean_face's_outermost_atoms_Å": -1.06, "nearest_neighbours_Å": {"Al": [1.95, 1.96], "Ni": [2.15, 2.19]}, "bader_charge_e": -0.99, "largest_move_of_a_film_atom_Å": 0.86, "strain_energy_of_the_film_without_its_guests_on_the_structures_mesh_eV": 1.85, "wavenumbers_cm-1": "225 260", "it_and_its_neighbours_Å": "F 0.00 0.00 -1.06; Al -0.65 0.29 -2.88; Al -1.08 0.47 0.50; Ni 2.11 0.26 -0.82; Ni -0.55 -2.07 -1.49"}, "minima_on_its_two_sides_in_rev-vdW-DF2": {"outer": {"is": "on the face", "depth_Å": -1.7, "eV_against_the_top_on_the_structures_mesh": -4.37}, "inner": {"is": "shallow", "depth_Å": 1.64, "eV_against_the_top_on_the_structures_mesh": -0.48}}}, "from the shallow state to the deep state": {"route": "PET-MAD's route has 1 saddle.", "inward": {"barrier_eV": {"rev-vdW-DF2": 1.02, "RPBE": 1.01, "BEEF-vdW": 1.04, "r²SCAN+rVV10": 1.02, "range": "0.03 eV, 3% of their mean size"}, "rev-vdW-DF2_zero_point_change_to_the_top_eV": 0.0, "rev-vdW-DF2_prefactor_at_300_°C_per_s": "3.4e+12", "log10_rate_constant_per_s": {"rev-vdW-DF2": [1.7, 3.6, 4.9], "RPBE": [1.8, 3.6, 5.0], "BEEF-vdW": [1.5, 3.4, 4.8], "r²SCAN+rVV10": [1.7, 3.6, 4.9], "range": [0.3, 0.2, 0.2]}}, "outward": {"barrier_eV": {"rev-vdW-DF2": 0.11, "RPBE": 0.11, "BEEF-vdW": 0.13, "r²SCAN+rVV10": 0.15, "range": "0.04 eV, 32% of their mean size"}, "rev-vdW-DF2_zero_point_change_to_the_top_eV": -0.02, "rev-vdW-DF2_prefactor_at_300_°C_per_s": "5.6e+12", "log10_rate_constant_per_s": {"rev-vdW-DF2": [11.7, 11.9, 12.0], "RPBE": [11.7, 11.9, 12.1], "BEEF-vdW": [11.5, 11.7, 11.9], "r²SCAN+rVV10": [11.3, 11.6, 11.8], "range": [0.4, 0.3, 0.3]}}, "top_in_rev-vdW-DF2": {"depth_Å": 3.64, "height_over_the_clean_face's_outermost_atoms_Å": -3.81, "nearest_neighbours_Å": {"Al": [1.81, 2.11], "Ni": [2.04, 2.06]}, "bader_charge_e": -1.01, "largest_move_of_a_film_atom_Å": 0.52, "strain_energy_of_the_film_without_its_guests_on_the_structures_mesh_eV": 1.81, "wavenumbers_cm-1": "316 403", "it_and_its_neighbours_Å": "F 0.00 0.00 -3.81; Al 0.79 0.89 -2.45; Ni 0.74 -1.81 -4.38; Ni -1.80 0.80 -4.40; Al 0.63 0.67 -5.71"}, "minima_on_its_two_sides_in_rev-vdW-DF2": {"outer": {"is": "shallow", "depth_Å": 1.64, "eV_against_the_top_on_the_structures_mesh": -0.98}, "inner": {"is": "deep", "depth_Å": 4.02, "eV_against_the_top_on_the_structures_mesh": -0.13}}}}, "doubts": ["Some of these results are doubtful; see the notes after them."], "notes_on_the_results": {"doubts": ["The clean slab may be a magnet, as its test with spin gave no usable energy."]}, "run_times": ["rev-vdW-DF2 single points on a crystal at several volumes in VASP (2 atoms): 381 s on 16 vCPUs (AMD EPYC).", "RPBE single points on a crystal at several volumes in VASP (2 atoms): 28 s on 16 vCPUs (AMD EPYC).", "BEEF-vdW single points on a crystal at several volumes in VASP (2 atoms): 385 s on 16 vCPUs (AMD EPYC).", "r²SCAN+rVV10 single points on a crystal at several volumes in VASP (2 atoms): 86 s on 16 vCPUs (AMD EPYC).", "a search with the learned potential PET-MAD, 6 runs (72 to 73 atoms): 31 to 2,150 s each on 16 vCPUs (AMD EPYC, Intel Xeon).", "rev-vdW-DF2 relaxation of a slab in VASP, with the learned potential PET-MAD choosing the steps, 13 runs (72 to 73 atoms): 335 to 4,192 s each on 16 vCPUs (AMD EPYC, Intel Xeon).", "rev-vdW-DF2 single point on a slab in VASP, with Bader's charges by critic2, 8 runs (72 to 73 atoms): 433 to 664 s each on 16 vCPUs (AMD EPYC, Intel Xeon).", "RPBE, BEEF-vdW and r²SCAN+rVV10 single points on a slab in VASP, 6 runs (72 to 73 atoms): 1,609 to 4,026 s each on 16 vCPUs (AMD EPYC, Intel Xeon).", "rev-vdW-DF2 test for spin in VASP (72 atoms): 5,121 s on 16 vCPUs (AMD EPYC).", "rev-vdW-DF2 test for spin, force constants of a guest, and single point without it in VASP, 5 runs (73 atoms): 2,736 to 8,656 s each on 16 vCPUs (Intel Xeon).", "rev-vdW-DF2 search for a saddle in VASP, with the learned potential PET-MAD choosing the steps, 2 runs (73 atoms): 1,158 to 3,085 s each on 16 vCPUs (AMD EPYC).", "rev-vdW-DF2 relaxations from a saddle's two sides in VASP, with the learned potential PET-MAD choosing the steps (73 atoms): 3,908 s on 16 vCPUs (AMD EPYC).", "rev-vdW-DF2 band between two minima in VASP, with the learned potential PET-MAD choosing the steps, 2 runs (73 atoms): 13,275 to 13,752 s each on 32 vCPUs (AMD EPYC).", "rev-vdW-DF2 relaxation of a molecule, and its single points in four functionals, in VASP, 2 runs (2 atoms): 132 to 278 s each on 16 vCPUs (AMD EPYC, Intel Xeon)."]}